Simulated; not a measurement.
{"formula": "Mg11In13", "space_group": "Cmmm", "property": "relaxed structure and formation energy", "method": {"name": "r²SCAN", "program": "dft", "known_error": "On alloys and other crystals with few anions or none in our tests, it missed measured formation enthalpies by 0.05 eV per atom and volumes by 1.5% on average. Its competing phases and elements may have used any of our builds. Put on one zero, their energies agreed within 0.13 meV per atom in nine of ten, but about one magnetic run in fifty ended in another state."}, "notes": ["A learned potential took the relaxation's first steps, and DFT finished it. No distortion of lower symmetry was looked for, except any that an order of spins or orbitals brings, so the crystal may be unstable against one.", "The hull is built from a list of measured and predicted phases of these elements, in the same method. Most of those were relaxed by a learned potential and then loosely by DFT, which in a few left the potential's cell as it was.", "The states at the Fermi level are averaged over about 0.1 eV.", "A label such as Mg1 counts that element's sites, in the structure's order.", "The formation energy is relative to hcp Mg and tetragonal In.", "Our list of phases has no other structure of this formula, so none was compared."], "structure": {"cell": {"a": 17.766, "b": 19.424, "c": 3.201}, "sites": [["Mg", "2a", 0, 0, 0], ["Mg", "4g", 0.2411, 0, 0], ["Mg", "4i", 0, 0.1725, 0], ["Mg", "4i", 0, 0.349, 0], ["Mg", "8p", 0.2423, 0.1694, 0], ["In", "2c", 0.5, 0, 0.5], ["In", "8q", 0.1205, 0.0849, 0.5], ["In", "8q", 0.122, 0.2549, 0.5], ["In", "8q", 0.1411, 0.4146, 0.5]], "relaxed_in": "r²SCAN", "before_relaxation": {"source": "a guess, made by putting other elements into another crystal's structure, and relaxing or resizing it with learned potentials", "space_group": "Cmmm", "cell": {"a": 17.518, "b": 19.344, "c": 3.211}, "sites": [["Mg", "2a", 0, 0, 0], ["Mg", "4g", 0.2407, 0, 0], ["Mg", "4i", 0, 0.1711, 0], ["Mg", "4i", 0, 0.3464, 0], ["Mg", "8p", 0.2428, 0.1695, 0], ["In", "2c", 0.5, 0, 0.5], ["In", "8q", 0.1208, 0.085, 0.5], ["In", "8q", 0.1219, 0.2541, 0.5], ["In", "8q", 0.1406, 0.414, 0.5]]}}, "values": {"formation_energy_eV_per_atom": -0.123, "energy_above_hull_meV_per_atom": 5, "cohesive_energy_eV_per_atom": 2.21, "band_gap_eV": 0.0, "states_at_fermi_level_per_eV_per_atom": 0.36, "unenhanced_sommerfeld_coefficient_mJ_per_K2_per_mol_of_atoms": 0.85, "density_g_per_cm3": 5.29, "volume_Å3_per_atom": 23.01, "magnetic_order": "none", "dimensions_of_bonding": 3, "is_polar": false, "nearest_neighbours_Å": {"In–In": 3.01, "Mg–In": 3.08, "Mg–Mg": 3.14}, "neighbours": {"Mg1, Mg2 and Mg3": "8 In at 3.11 to 3.17 Å and 4 Mg at 3.20 to 3.43 Å [cuboctahedron]", "Mg4": "3 Mg (2 at 3.20 and 1 at 3.43 Å) and 10 In (4 at 3.24, 4 at 3.26 and 2 at 3.34 Å)", "Mg5": "8 In at 3.08 to 3.25 Å and 4 Mg (1 at 3.14, 2 at 3.20 and 1 at 3.29 Å) [cuboctahedron]", "In1": "6 In (4 at 3.01 and 2 at 3.20 Å) and 4 Mg at 3.34 Å", "In2": "8 Mg (4 at 3.14, 2 at 3.15 and 2 at 3.17 Å) and 4 In (2 at 3.20 and 2 at 3.30 Å) [cuboctahedron]", "In3": "4 In (1 at 3.12, 2 at 3.20 and 1 at 3.30 Å) and 8 Mg at 3.13 to 3.26 Å [cuboctahedron]", "In4": "5 In at 3.01 to 3.32 Å and 6 Mg (2 at 3.08, 2 at 3.11 and 2 at 3.24 Å)"}, "lowest_mixture_of_other_formulas": [{"formula": "Mg3In4", "space_group": "Cmmm", "share_of_atoms": 0.583, "formation_energy_eV_per_atom": -0.123, "structure_is_by_analogy": true}, {"formula": "MgIn", "space_group": "P4/mmm", "share_of_atoms": 0.417, "formation_energy_eV_per_atom": -0.136, "structure_is_from": "the Materials Project"}], "energy_above_that_mixture_meV_per_atom": 5}, "notes_on_the_results": {"notes": ["The relaxed crystal is itself among the listed phases, one built by analogy with a form of Mg₁₁Cd₉In₄.", "No moments survive from a start with parallel spins."]}, "run_times": {"relaxation_and_ground_state": ["The learned potential PET-MAD, first guess at the structure, which DFT may not use (24 atoms): 10 s on 4 vCPUs (AMD EPYC).", "r²SCAN single point, 2 runs (24 atoms): 12 s (56 k-points, light settings) and 65 s (20 k-points, spin-polarised) on 4 vCPUs.", "r²SCAN single point, 2 runs (24 atoms): 11 s (56 k-points, spin-polarised, light settings) and 30 s (160 k-points) on 16 vCPUs (Intel Xeon).", "r²SCAN relaxation, 2 runs (24 atoms): 22 s (80 k-points, 9 steps) and 31 s (160 k-points, 5 steps) on 16 vCPUs (AMD EPYC).", "r²SCAN single point with band energies (24 atoms, 96 k-points, bands at 90 k-points): 53 s on 16 vCPUs (Intel Xeon).", "Together these used 45 vCPU-minutes."]}}